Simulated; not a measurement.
{"formula": "Ti2FeGe2", "space_group": "C2/m", "property": "magnetic ground state among collinear orders", "method": {"name": "r²SCAN", "program": "dft", "known_error": "On metals of V to Ni other than oxides and halides in our tests, it told rightly whether a magnet has a net moment or is an antiferromagnet in 82 of 96, made strong magnets' net moments 14% too large on average, and gave moments to 13 of 22 that have no magnetic order. Its competing phases and elements may have used any of our builds. Put on one zero, their energies agreed within 0.13 meV per atom in nine of ten, but about one magnetic run in fifty ended in another state."}, "notes": ["The moments are spins alone, and a site's is that within a sphere whose radius is about 0.4 of its atom's shortest bond.", "A label such as Ti1 counts that element's sites, in the structure's order.", "r²SCAN puts the magnetic metals Cr, Fe and Co too low in energy beside many of their compounds, so one that has been made can seem unstable, most of all where that element is among its competing phases.", "Plain r²SCAN's moments in the antiferromagnetic metals that we tested were about right where the measured ones are large, but 1 to 2 μB too high where those are about 2 μB or less. Plain r²SCAN also gives moments, small or large, to many metals that have no magnetic order."], "caution": "Some of these results are doubtful; see the notes after them.", "values": {"magnetic_order": "antiferromagnetic", "kind_of_order_is_decided_in_this_method": true, "net_moment_μB_per_formula_unit": 0.0, "site_moments_μB": {"Ti1": [0.15, -0.15], "Ti2": [0.04, -0.04], "Fe": [2.01, -2.01]}, "list_of_orders": [{"order": "the ground state's order (spins opposed in half of the Fe–Fe pairs at 2.98 Å, all at 4.94 Å, none at 5.65 Å and none at 6.04 Å)", "energy_meV_per_magnetic_atom": -60}, {"order": "spins opposed in half of the Fe–Fe pairs at 2.98 Å, none at 4.94 Å, none at 5.65 Å and none at 6.04 Å", "energy_meV_per_magnetic_atom": -59}, {"order": "spins opposed in half of the Fe–Fe pairs at 2.98 Å, none at 4.94 Å, all at 5.65 Å and none at 6.04 Å", "energy_meV_per_magnetic_atom": -56}, {"order": "spins opposed in half of the Fe–Fe pairs at 2.98 Å, all at 4.94 Å, all at 5.65 Å and none at 6.04 Å", "energy_meV_per_magnetic_atom": -56}, {"order": "spins opposed in all of the Fe–Fe pairs at 2.98 Å, all at 4.94 Å, all at 5.65 Å and none at 6.04 Å", "energy_meV_per_magnetic_atom": -10.3}, {"order": "parallel spins", "energy_meV_per_magnetic_atom": 0}]}, "structure": {"cell": {"a": 9.608, "b": 3.854, "c": 9.207, "beta": 117.35}, "sites": [["Ti", "4i", 0.0154, 0, 0.3353], ["Ti", "4i", 0.1779, 0, 0.0965], ["Fe", "4i", 0.2885, 0, 0.6339], ["Ge", "4i", 0.355, 0, 0.4121], ["Ge", "4i", 0.469, 0, 0.1199]], "relaxed_in": "r²SCAN", "starting_structure": "a calculated one from the Alexandria database"}, "ground_state": {"method": "r²SCAN", "program": "dft", "energy_above_hull_meV_per_atom": 102}, "notes_on_the_results": {"notes": ["By their coarse meshes of k-points, the list's energies can be several meV off.", "Spins are opposed in half of the Fe–Fe pairs at 2.94 Å and in all at 3.85 Å. The spins form (110) layers 1.5 to 2.0 Å apart, two up and two down.", "This is the lowest state found from 20 collinear starts. The list's distances and energies, per Fe, are from rougher runs with fewer k-points, on the structure relaxed from parallel spins. With the two compared states relaxed and with the full k-points, this state lies 66 meV per Fe below parallel spins. The list leaves out further states, from −50 up.", "In its magnetic order, a distortion strains the crystal by up to 0.3% and shifts atoms by up to 0.01 Å, which is averaged out in the structure that is given."]}}